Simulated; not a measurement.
{"formula": "Sr8In2P", "space_group": "C2/m", "property": "orbital make-up of the electronic states", "method": {"name": "r²SCAN, with Löwdin's projections of the states", "program": "our DFT code", "known_error": "In our tests on 61 crystals, our DFT code and VASP agreed within 0.05 eV on a centre and 1 point on a share nine times in ten, but another choice of orbitals often changes a share by 10 to 60% of itself, and typically moves a centre by 0.1 eV, or by 0.3 for an early metal's d and 0.7 for a metal's p."}, "notes": ["Our DFT code projects the states on free atoms' orbitals, made orthogonal by Löwdin's method, and our own script averages over energy, so counts and shares are approximate.", "A shell's centre is the mean energy of the middle 80% of its filled states, over all its element's atoms, and its marks are the means around their 10% and 90% points. Its count includes its share of the bonds, so a formally empty shell has one too.", "Energies are from the Fermi level, and states are counted down to −17 eV. A shell may have gaps between its marks, so its centre is a mean and needn't be a level. Weight in a distant band can pull a mark far out, and the centre too.", "Densities of states are of both spins, and are converged to about 5%, except beside narrow peaks and in dips. Those at the Fermi level are averaged over about 0.1 eV, so beside a steep edge they take in its tail.", "The rest of the states lies in shells that aren't named, such as most elements' outer s, or in no orbital, as between the atoms. Most metals' empty p shells aren't projected on, so their neighbours' counts and shares take in part of that weight.", "The empty d shell of Sr is projected on for the shares, and not for the counts.", "The d shell of Sr is wide enough to take in part of the neighbours' states, so its weight at the Fermi level can be too high.", "These states are calculated without spin–orbit coupling, which would split In 5p."], "caution": "The crystal's structure or ground state is in some doubt; see the notes after the results.", "structure": {"cell": {"a": 24.734, "b": 4.523, "c": 8.822, "beta": 92.23}, "sites": [["Sr", "4i", 0.1064, 0, 0.5317], ["Sr", "4i", 0.1233, 0, 0.0131], ["Sr", "4i", 0.2652, 0, 0.2964], ["Sr", "4i", 0.4905, 0, 0.7737], ["In", "4i", 0.3397, 0, 0.6994], ["P", "2a", 0, 0, 0]], "relaxed_in": "r²SCAN", "starting_structure": "a calculated one from the Alexandria database"}, "values": {"filled_shells": {"In 5s": {"electrons_per_atom": 1.7, "centre_eV": -5.06, "lower_mark_eV": -5.6, "upper_mark_eV": -2.8}, "In 5p": {"electrons_per_atom": 3.4, "centre_eV": -0.84, "lower_mark_eV": -1.9, "upper_mark_eV": -0.2}, "P 3p": {"electrons_per_atom": 5.0, "centre_eV": -2.18, "lower_mark_eV": -2.7, "upper_mark_eV": -1.2}}, "states_at_the_fermi_level_per_eV_per_atom": 0.6, "mean_states_per_eV_per_atom_in_ranges_from_the_fermi_level": {"−1.5 to 0 eV": 0.69, "−0.3 to 0 eV": 0.85, "0 to 0.3 eV": 0.36, "0 to 1.5 eV": 0.9}, "shares_at_the_fermi_level_percent": {"Sr 4d": 54, "In 5p": 31, "P 3p": 1, "In 5s": 1, "the rest": 14}, "states_at_the_fermi_level_per_eV_per_atom_of_its_element": {"Sr 4d": 0.45, "In 5s": 0.018, "In 5p": 1.01, "P 3p": 0.065}}, "ground_state": {"method": "r²SCAN", "program": "our DFT code", "energy_above_hull_meV_per_atom": 62, "magnetic_order": "ferromagnetic", "kind_of_order_is_decided_in_this_method": false}, "notes_on_the_results": {"notes": ["Within 1.5 eV of the Fermi level the density of states, per eV and atom and averaged over about 0.1 eV, is highest (1.63) at +1.05 eV. Within 1.5 eV of the Fermi level it is lowest (0.32) at +0.15 eV.", "The remaining notes are on the crystal's structure and ground state.", "The magnetic order is undecided, since a rougher run with opposed spins, which are slight within the atomic spheres, ended near or below parallel spins and wasn't followed up. DFT often gives a metal weak moments that the real one lacks, so this one's may not be real."]}, "run_times": {"this_property": ["Our DFT code, r²SCAN single point with density of states, 6 runs (11 atoms, 1,800-point k-mesh for the density of states, spin-polarised): from 8.5 min (256 k-points) to 24 min (864 k-points) on 16 vCPUs (Intel Xeon), summing to 98 min.", "Our DFT code, r²SCAN single point with density of states, 2 runs (11 atoms, 864 k-points, 1,800-point k-mesh for the density of states, spin-polarised): 11 to 24 min each on 32 vCPUs.", "Our DFT code, r²SCAN single point with density of states, with its SCF unconverged, 2 runs (11 atoms, 864 k-points, 1,800-point k-mesh for the density of states, spin-polarised): 16 to 19 min each on 16 vCPUs (Intel Xeon).", "Together these used 54 vCPU-hours.", "Of these, the runs added for the analysis of the shells (methods run: r²SCAN) used 31 vCPU-hours.", "Of these, the runs added for the analysis of the Fermi level (methods run: r²SCAN) used 23 vCPU-hours.", "A calculation may also rest on runs that weren't added for it."]}}